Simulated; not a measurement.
{"formula": "Nb2MoO8", "space_group": "P1", "property": "point defect", "of": {"defect": "Mo on Nb's site", "site": ["Nb", "1a", 0, 0, 0]}, "method": {"name": "DD-RSH-CAM supercell at one k-point, with the atoms held where r²SCAN left them after a search in PBEsol, and corrected for its size", "program": "VASP 6.6.1, with our DFT code for the band gap and the permittivities, and pydefect 0.10.1 for the correction"}, "notes": ["Charges from +1 to −1 were calculated, in a supercell of 88 atoms whose images lie 11.1 Å apart. There, at one mean-value k-point, away from Γ, VASP relaxed eleven defect structures with PBEsol, and then, with r²SCAN, the best at each charge that the defect held. A relaxation stops, often at its first step in the second functional, once it is predicted to gain under 4 meV more in the first or 8 meV in the second, and that gain is counted. One that runs out of steps may have up to 50 meV left. The size correction (after Kumagai and Oba) uses a static permittivity of 11 to 36 by axis. Of two sites it is on the one that is lowest at a charge of +1, by 0.02 eV in PBEsol. Its other charges were started only there, and on another site its levels may differ.", "Only the nearest neighbours are listed, so longer bonds may be left out.", "The remaining notes are on the crystal's structure and ground state.", "The gap in r²SCAN is typically 20 to 30% too narrow, by our tests."], "caution": "Some of these results are doubtful; see the notes after them.", "values": {"host_band_gap_eV": 4.36, "stable_charges": [1, 0], "further_charges_may_be_stable": true, "transition_levels": [{"charges": "+1/0", "above_valence_band_eV": 3.14, "below_conduction_band_eV": 1.23}]}, "structure": {"cell": {"a": 3.855, "b": 3.982, "c": 10.274, "alpha": 89.59, "beta": 79.19, "gamma": 89.85}, "sites": [["Nb", "1a", 0, 0, 0], ["Nb", "1a", 0.3686, 0.1323, 0.2625], ["Mo", "1a", 0.2764, 0.1532, 0.6317], ["O", "1a", 0.1059, 0.0658, 0.8135], ["O", "1a", 0.238, 0.5828, 0.6315], ["O", "1a", 0.2877, 0.0742, 0.4492], ["O", "1a", 0.3681, 0.5784, 0.2603], ["O", "1a", 0.4761, 0.0607, 0.0486], ["O", "1a", 0.7226, 0.0939, 0.6315], ["O", "1a", 0.8936, 0.072, 0.2135], ["O", "1a", 0.9983, 0.5542, 0.0014]], "relaxed_in": "r²SCAN", "starting_structure": "a calculated one from the Alexandria database"}, "ground_state": {"method": "r²SCAN", "program": "our DFT code", "energy_above_hull_meV_per_atom": 14, "magnetic_order": "none"}, "notes_on_the_results": {"notes": ["VASP then ran DD-RSH-CAM on three of the defect's structures and on the perfect cell, with the atoms held. Those are the states that were stable in r²SCAN or might become so, with any other spin that lay lowest in PBEsol but that neither of the two could hold, and the hybrid hasn't tested any other charge. The valence-band top is the perfect cell's highest level, moved by r²SCAN's step from its k-point to the true top, and the gap of 4.4 eV is DD-RSH-CAM's by our DFT code. DD-RSH-CAM's share of exact exchange falls from 100% at short range to 20% at long range, which is the inverse of the crystal's electronic permittivity, and is half way between at 0.4 Å. Where a band edge is made of d levels whose shell isn't full, DD-RSH-CAM's gap can be far too wide: by 1 to 3 eV in the monoxides from MnO to NiO (Liu et al., 2020, J. Phys.: Condens. Matter 32, 015502). In our tests it is 0.7 eV too wide in TiO₂, whose shell is empty, and in LiCoO₂, whose cobalt has no moment, it is 6.5 eV where HSE06 gives 4.2.", "As the Fermi level rises through the gap, the defect's charge goes from +1 to 0. (+1/0) lies 3.14 eV above the valence-band top and 1.23 eV below the conduction-band bottom. No negative state was found to be stable in the gap (but no starting structure put a second electron into the first one's distortion).", "Counting from the valence-band top, the study from r²SCAN's energies, in HSE06's gap of 3.3 eV, has (+1/0) at 2.51 eV. That puts (+1/0) 0.79 eV below HSE06's conduction-band bottom. That study's energy at a charge of 0 isn't plain r²SCAN's, whose self-interaction tends to spread a carrier. The trapped electron's energy is taken from its orbital, as calculated in the same structure without that carrier.", "At a charge of +1, it has 4 O at 1.71 to 1.93 Å, where Nb had 4 O at 1.78 to 2.01 Å. At a charge of 0, with one unpaired electron and 72% of the atoms' spin on one Mo, it has 5 O at 1.70 to 2.05 Å, where Nb had 5 O at 1.78 to 2.18 Å.", "At a charge of +1, DD-RSH-CAM leaves a force of 1.5 eV/Å, net of any in the perfect cell, on an atom, so that state might gain up to some tenths of an eV by relaxing. With self-interaction taken out, the study in r²SCAN traps an electron 0.79 eV from the conduction-band bottom, at a charge of 0. Methods can differ by half an eV or more on such a carrier, even on one structure.", "Where Mo has a partly filled d or f shell, its levels are less sure, since its structures and spins come from semilocal functionals, and a hybrid too can misplace such a shell. At a charge of −1 the extra electrons spread widely from each of the search's usual starting structures that settled in PBEsol, whose conduction band lies too low. So four distorted starting structures were relaxed again at a k-point where that band lies 0.17 eV higher. None gave a settled structure with those electrons localised in the gap. A DX centre isn't ruled out."], "on_the_method": {"known_error": "This sort of defect wasn't checked systematically, but donors' levels deeper than 0.1 eV were 0.4 eV from measured ones on average, and anion vacancies' 0.2 eV."}}, "run_times": {"this_property": ["Our DFT code, r²SCAN DFPT permittivity and Born charges with their ground state (11 atoms, 112 k-points, further k-points of its own for the field's response): 19 s on 16 vCPUs (AMD EPYC).", "Our DFT code, RPA@r²SCAN dielectric matrix at one q-point with its ground state (11 atoms, 4 k-points, 646 empty bands, 150 eV screening cutoff): 16 s on 16 vCPUs (AMD EPYC).", "Our DFT code, DD-RSH-CAM single point (11 atoms, 60 k-points): 69 s on 16 vCPUs (AMD EPYC).", "Our DFT code, DD-RSH-CAM's screened stand-in single point with band energies (11 atoms, 60 k-points, bands at 4 k-points): 2.0 min on 16 vCPUs (AMD EPYC).", "Our DFT code, r²SCAN single point (11 atoms, 60 k-points): 9 s on 4 vCPUs (AMD EPYC).", "Our DFT code, HSE06 single point with band energies (11 atoms, 60 k-points, bands at 4 k-points): 82 s on 16 vCPUs (AMD EPYC).", "Our DFT code, r²SCAN single point with band energies (11 atoms, 128 k-points, bands at 4 k-points): 18 s on 4 vCPUs (AMD EPYC).", "Our DFT code, r²SCAN DFPT Γ-point phonons, permittivity and Born charges with their ground state (11 atoms, 112 k-points, further k-points of its own for the field's response): 43 s on 16 vCPUs (AMD EPYC).", "pydefect, finite-size charge corrections, 20 runs: 2 to 5 s each on 4 vCPUs (AMD EPYC), summing to 61 s.", "Its runs, timed or not, include those on the perfect crystal, and the semilocal search for the defect's structures."]}}